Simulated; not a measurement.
{"formula": "La2NiCu", "space_group": "Amm2", "property": "plasma frequency and Fermi velocity", "method": {"name": "r²SCAN", "program": "The DFT code and BoltzTraP2 26.3.1", "known_error": "In our tests on 28 metals, its plasma frequencies missed the measured ones by 13% in the median and were mostly too high, most of all in the magnets Fe and FeSn, at 1.7 and 2.6 times the measured."}, "notes": ["BoltzTraP2 interpolated the bands from 910 irreducible k-points. The sums over the Fermi surface are at 300 K, without spin–orbit coupling. The plasma frequency is Drude's, unscreened. All electrons are taken to have one mean free path λ, which isn't calculated. Correlations that make electrons heavier are left out."], "values": {"plasma_frequency_eV": 3.87, "rms_fermi_velocity_1e5_m_per_s": 3.74, "resistivity_times_mean_free_path_1e-16_ohm_m2": 13.2, "lowest_plasma_frequency_eV": 3.41, "highest_plasma_frequency_eV": 4.4, "resistivity_times_mean_free_path_along_best_axis_1e-16_ohm_m2": 10.2, "resistivity_times_mean_free_path_along_worst_axis_1e-16_ohm_m2": 16.3}, "structure": {"cell": {"a": 4.493, "b": 3.868, "c": 11.086}, "sites": [["La", "2a", 0, 0, 0], ["La", "2b", 0.5, 0, 0.2678], ["Ni", "2a", 0, 0, 0.6926], ["Cu", "2b", 0.5, 0, 0.5656]], "relaxed_in": "r²SCAN", "starting_structure": "a calculated one from the Alexandria database"}, "ground_state": {"method": "r²SCAN", "program": "dft", "energy_above_hull_meV_per_atom": 18, "magnetic_order": "none"}, "notes_on_the_results": {"notes": ["The plasma frequency is 4.40 eV along a, 3.73 along b and 3.41 along c, with a root mean square of 3.87. On their own k-mesh, these sums have 0.99 states per eV and atom at the Fermi level.", "The resistivity times λ is 10.2 × 10⁻¹⁶ Ω m² along a, 14.8 along b and 16.3 along c, with a harmonic mean of 13.2.", "The remaining notes are on the crystal's structure and ground state.", "Another structure of this formula, one from Alexandria in space group P2_1/m, lies 6 meV per atom below the crystal."]}, "run_times": {"this_property": ["r²SCAN single point with band energies, 4 runs (4 atoms, 480 k-points): from 24 s (bands at 136 k-points) to 36 s (bands at 320 k-points) on 4 vCPUs (AMD EPYC), summing to 1.9 min.", "r²SCAN single point with band energies (4 atoms, 480 k-points, bands at 910 k-points): 17 s on 16 vCPUs (AMD EPYC).", "BoltzTraP2, band interpolation and Boltzmann transport, 3 runs (4 atoms, 4 bands): from 3 s (342 irreducible k-points) to 5 s (910 irreducible k-points) on 4 vCPUs (AMD EPYC), summing to 12 s.", "Together these used 13 vCPU-minutes."]}}